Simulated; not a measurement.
{"film": "amorphous In–Ga–Zn oxide (In:Ga:Zn = 4:2:3)", "defect": "two H in an oxygen vacancy", "series": "Pairs of H in oxygen vacancies in amorphous In–Ga–Zn oxide (In:Ga:Zn = 4:2:3), from site to site", "method": "Plane-wave PAW DFT in our DFT code, at the one k-point (¼, ¼, ¼) and at the film's own fixed lattice. r²SCAN found the structures, with the middle of a smooth cutoff at 330 eV in the searches and then at 540 eV. HSE06, DD-PBE0 and HISS are single points at those structures, at 510 eV. DD-PBE0 has 1/ε∞ = 0.267 of exact exchange, by the film's calculated ε∞, and HISS is a double range-separated hybrid. An even number of electrons was relaxed without spin, and then tested for a lower magnetic state in r²SCAN, but in the hybrids only at saddles with a narrow gap. \"HSE06, relaxed\" is no single point, but has each structure converged again in HSE06. At each charge DFT relaxed starting structures about the site, and for a full shell that stayed there a learned potential proposed more. The lowest form at the site was taken, which needn't be the lowest in the cell. Where hops were searched, it then settled, step by step, into any lower minimum that it reaches with its electrons kept, either over less than 0.2 eV or, if that minimum is no hop away, by a way no higher than its lowest hop. Values are for the settled form unless they say otherwise. At charge 0 only forms with both H on metals were searched, and others may lie lower. At +2, which was searched less widely, the pair is H₂, or one H on metal with a hydroxyl near it. A formation energy has the Fermi level at the conduction edge, counts O from ½O₂ and H from ½H₂ at rest, and has Kumagai and Oba's correction for a charge's images. A level (q/q′) is the Fermi level at which those charges tie. Levels are counted from the same method's conduction edge in the perfect cell, with its atoms at rest, so a negative one is in the gap and a positive one in the band. That edge is at Γ, from a 2×2×2 mesh. Electrons that spread over more than a quarter of the atoms are the band's, and give no value. Atoms' shares and charges, lengths and harmonic wavenumbers are r²SCAN's. A free energy adds the ideal gas and three modes for each atom that comes or goes, and no other change in the film's vibrations or edges. To see whether the glass itself had relaxed, each full shell's form was undone, with any missing O put back in the best of up to 25 holes. A form one hop away wasn't, and may include such a gain. It's the end of one of the lowest few hops, and others may end lower. In, Ga and Zn count as bonded to O within 2.65, 2.35 and 2.5 Å, and to H within 2.45, 2.2 and 2.25. A bond to O is broken or made if it passes that by 0.15 Å on both sides. Coordinates are in Å from the O, the vacant site, the H or the middle of two H.", "film's_making": "The film is modelled by 6 cubic, periodic and stoichiometric cells of 168 atoms, with no surface and no hydrogen of their own. A learned potential cooled each from a melt, at 10 K/ps from 1,900 to 700 K, at no pressure. 2 more of this film's cells were dropped for beginning to crystallise. r²SCAN relaxed the cells to zero pressure, though a cube keeps a shear stress of about 1 GPa, and aged them: it put a vacancy (neutral, and +2) or a proton at each O, or a hydride beside each metal atom, relaxed, undid that and relaxed again, and kept any form that was over 0.04 eV lower with no O–O or metal–metal bond. A wider search can still find lower ones. A sputtered or ALD film isn't made so, and its structure may differ.", "known_errors": "At 34 sites r²SCAN's search was repeated with twice the effort and another seed. Of their 60 forms, 49 kept their energy within 0.05 eV. Seven came out lower, by up to 0.4 eV (about 30% of r²SCAN's gap), and four higher, by up to 0.75. Forms in five compositions were relaxed again in cells eight times as large, in r²SCAN at the lower cutoff and with no new search. Some bare vacancies then gave their electrons to the band, and fell by 0.4 to 1.5 eV (30% of r²SCAN's gap or more), so the small cell can hold forms that a film wouldn't. They were all three neutral ones whose filled level lay within 0.3 eV of the conduction edge, three of 13 from there to 0.7, and seven of nine at +1 within 0.6, but none of 13 deeper forms. With electrons kept at the defect, 39 levels moved by 0.05 eV (root mean square; 4% of that gap), and 81 formation energies by 0.06, but 20 others, in which more than five atoms move over 0.5 Å, by 0.18 (15%). At the same structures, 16 r²SCAN levels differed in VASP by 0.04 eV, and 40 formation energies by 0.07 (root mean squares; 3 and 5% of the gap). From each method's conduction edge, 29 levels lay on average 0.57 eV higher in r²SCAN than in the RPA with G₀W₀'s edge, and 0.40 higher in HSE06 (19 and 14% of G₀W₀'s gap). DD-PBE0's and HISS's differed from the RPA's by 2 and 5% of it (root mean squares), though their gaps are 17% wider.", "lab_check": "We found no measured thermodynamic level or formation energy of this defect in an amorphous film, so those and their trends with composition are unchecked. HSE06's gap of amorphous InGaZnO₄ is 21% under measured ones, and DD-PBE0's and HISS's are 8 to 9% over.", "cell": {"atoms": "In32 Ga16 Zn24 O96", "side_Å": 13.03, "film's_density_g/cm³": 6.04}, "site": "cell 6, site 152 (InGaZn2), an O that was chosen at random, apart from its cell's others", "that_O_in_the_perfect_film": {"its_metals_(and_how_many_O_each_has)": "Ga at 1.82 Å (4 O), Zn at 1.97 Å (4 O), Zn at 2.02 Å (5 O), In at 2.26 Å (6 O)", "Bader_charge_e": -1.3, "electron's_potential_energy_over_the_mean_at_O_eV": -0.14, "atoms_within_3.5_Å_xyz": "O 0.00 0.00 0.00; Ga 0.23 -1.33 -1.23; Zn -1.48 1.23 -0.46; Zn -0.13 -1.27 1.56; In 1.37 1.49 1.02; O -0.63 2.47 0.79; O 0.29 0.55 2.67; O -0.62 -2.71 -0.26; O 1.86 -1.55 1.66; O 1.97 -1.59 -1.58; O 2.34 1.74 -0.76; O -0.97 -1.27 -2.62; O -2.98 0.38 -1.17; Zn 2.99 -1.75 0.11"}, "cell's_gap_eV": {"r²SCAN": 1.01, "HSE06": 2.14, "DD-PBE0": 3.0, "HISS": 3.04, "HSE06, relaxed": 2.21}, "calculated_static_permittivity_in_the_correction": 13.1, "charges": [{"charge": "+2", "starting_structures": "31, of which 1 went to another place or bonding", "hydrogen_is": "one H on metal and a hydroxyl", "hydrogen": [{"nearest_O_Å": 2.587, "its_metals": "Ga at 1.58 Å (3 O), Zn at 1.94 Å (3 O)", "other_H_Å": 3.671, "Bader_charge_e": -0.43}, {"nearest_O_Å": 0.971, "next_O_Å": 2.5, "between_those_O_Å": 3.27, "nearest_O's_metals": "Zn at 1.94 Å (4 O), In at 2.15 Å (5 O)", "other_H_Å": 3.671, "Bader_charge_e": 0.58}], "from_the_chosen_site_Å": 1.64, "film's_change": {"furthest_move": "Zn by 1.26 Å", "move_over_0.5_Å": "1 Zn and 1 In", "bonds_broken": "1 In–O, 1 Ga–O and 1 Zn–O", "bonds_made": "1 In–O and 2 Zn–O"}, "atoms_within_3.5_Å_xyz": "H 0.58 0.67 -1.61; H -0.58 -0.67 1.61; O 0.93 1.28 1.21; Zn 0.87 -1.80 0.11; O -0.54 -1.63 1.44; O 0.04 -2.09 -1.65; O 2.56 -0.90 0.32; Ga 0.85 -0.57 -2.55; O -2.75 0.07 0.34; Zn -0.82 1.95 -2.05; In 2.07 2.34 -0.23; In -0.50 2.56 1.85; O 0.11 3.11 -0.87; In -2.52 -1.99 0.67; O -2.16 0.73 -2.55; In 2.60 0.31 2.20", "H's_wavenumbers_cm⁻¹": [3683, 1832, 903, 808, 695, 585], "formation_energy_eV": {"r²SCAN": 2.31, "HSE06": 2.58, "DD-PBE0": 3.31, "HISS": 3.45, "HSE06, relaxed": 2.67}, "of_which_the_images'_correction_in_r²SCAN_eV": 0.41, "to_add_for_a_free_energy_eV": {"for its H, against 0.05 bar of H₂": {"100 °C": 0.76}, "note": "Those two gases can't be in equilibrium together. In H₂, water sets a far lower potential for O, which wasn't calculated."}}, {"charge": "+1", "starting_structures": "2, of which 1 trapped their charge elsewhere in the film and 1 gave electrons to the conduction band", "no_form": "r²SCAN found none here, and the hybrids weren't tried."}, {"charge": "0", "starting_structures": "39, of which 1 went to another place or bonding", "hydrogen_is": "two H on metals", "hydrogen": [{"nearest_O_Å": 2.442, "its_metals": "Ga at 1.56 Å (2 O)", "other_H_Å": 2.573, "Bader_charge_e": -0.41}, {"nearest_O_Å": 2.73, "its_metals": "Ga at 1.67 Å (2 O), Zn at 1.84 Å (3 O)", "other_H_Å": 2.573, "Bader_charge_e": -0.47}], "from_the_chosen_site_Å": 1.01, "film's_change": {"furthest_move": "Zn by 1.21 Å", "move_over_0.5_Å": "2 Zn, 1 Ga and 3 O", "bonds_broken": "2 Ga–O and 1 Zn–O", "bonds_made": "1 Ga–O and 3 Zn–O"}, "atoms_within_3.5_Å_xyz": "Ga 0.33 -0.73 -0.55; H 0.24 0.75 -1.01; H -0.24 -0.75 1.01; Zn -1.69 0.35 1.26; O -0.93 -1.56 -1.67; O -0.53 1.92 1.71; O 1.86 -1.75 -0.64; O 2.39 1.21 0.23; In 1.53 1.28 2.09; O -2.90 0.04 -0.20; O -1.61 1.62 -2.35; In -2.50 -0.22 -2.27", "H's_wavenumbers_cm⁻¹": [1898, 1494, 993, 805, 719, 594], "formation_energy_eV": {"r²SCAN": 4.25, "HSE06": 4.1, "DD-PBE0": 4.09, "HISS": 4.2, "HSE06, relaxed": 4.1}, "a_lower_form_one_hop_away": {"hop": "H moves among the metals", "barrier_in_r²SCAN_eV": 0.36, "formation_energy_eV": {"r²SCAN": 3.62, "HSE06": 3.53, "DD-PBE0": 3.53, "HISS": 3.7, "HSE06, relaxed": 3.55}}, "to_add_for_a_free_energy_eV": {"note": "Those two gases can't be in equilibrium together. In H₂, water sets a far lower potential for O, which wasn't calculated."}}], "level_(+2/0)_from_the_conduction_edge_eV": {"r²SCAN": 0.97, "HSE06": 0.76, "DD-PBE0": 0.39, "HISS": 0.38, "HSE06, relaxed": 0.72}, "that_level_with_the_lower_forms_one_hop_away_eV": {"r²SCAN": 0.65, "HSE06": 0.48, "DD-PBE0": 0.11, "HISS": 0.13, "HSE06, relaxed": 0.44}, "stable_charge_at_the_conduction_edge,_before_any_hop": {"r²SCAN": "+2", "HSE06": "+2", "DD-PBE0": "+2", "HISS": "+2", "HSE06, relaxed": "+2"}, "those_methods_agree_on_it": true, "formation_energy_of_this_site's_vacancy_with_no_H,_before_any_settling_elsewhere,_by_charge_eV": {"+2": {"r²SCAN": 2.91, "HSE06": 3.16, "DD-PBE0": 3.92, "HISS": 4.24, "HSE06, relaxed": 3.28}, "0": {"r²SCAN": 3.79, "HSE06": 3.64, "DD-PBE0": 3.69, "HISS": 4.12, "HSE06, relaxed": 3.62}}, "energy_of_filling_it_from_H₂,_for_each_H,_with_electrons_at_the_conduction_edge_eV": {"from charge 0 to 0": {"r²SCAN": 0.23, "HSE06": 0.23, "DD-PBE0": 0.2, "HISS": 0.04, "HSE06, relaxed": 0.24}, "from charge +2 to 0": {"r²SCAN": 0.67, "HSE06": 0.47, "DD-PBE0": 0.08, "HISS": -0.02, "HSE06, relaxed": 0.41}}, "note_on_the_runs": "A run of rough relaxations has up to four, with the time of all and the steps of the longest.", "run_times": ["rough r²SCAN relaxations of a search, in our DFT code, 36 runs (168 to 169 atoms): 51 to 829 s each on 8 vCPUs (AMD EPYC).", "relaxations with a learned potential, and not DFT, 2 runs (169 atoms): 6 to 8 s each on one shared H100.", "r²SCAN relaxation and single point, in our DFT code, 3 runs (168 to 169 atoms): 218 to 278 s each on 8 vCPUs (AMD EPYC).", "single points in HSE06, DD-PBE0, HISS, with the search for lower states, in our DFT code, 3 runs (168 to 169 atoms): 42 to 53 s each on one H200.", "HSE06 relaxation and single point, in our DFT code, 2 runs (169 atoms): 21 to 23 s each on one H200.", "r²SCAN force constants by finite differences, in our DFT code, 3 runs (168 to 169 atoms): 266 to 614 s each on 8 vCPUs (AMD EPYC).", "the molecule O₂ in each method, in our DFT code (2 atoms): 291 s on 8 vCPUs (AMD EPYC).", "the molecule H₂ in each method, in our DFT code (2 atoms): 179 s on 8 vCPUs (AMD EPYC).", "HSE06 relaxation and single point, in our DFT code (168 atoms): 25 s on one H100.", "single points in r²SCAN, HSE06, DD-PBE0, HISS, with the search for lower states, in our DFT code (168 atoms): 136 s on one H200.", "single points in HSE06, with the search for lower states, in our DFT code (168 atoms): 36 s on one H200."]}